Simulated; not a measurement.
{"formula": "RbMnOsO6", "space_group": "P312", "property": "magnetic ground state among collinear orders", "method": {"name": "r²SCAN", "program": "dft", "known_error": "On insulators without a U in our tests, it told rightly whether a magnet has a net moment or is an antiferromagnet in 124 of 135, missed measured ordered moments by 0.4 μB on average, and gave an order to 9 of 22 that really have none. Its competing phases and elements may have used any of our builds. Put on one zero, their energies agreed within 0.13 meV per atom in nine of ten, but about one magnetic run in fifty ended in another state."}, "notes": ["The moments are spins alone, and a site's is that within a sphere whose radius is about 0.4 of its atom's shortest bond. That holds only a third to three quarters of a 4d or 5d ion's spin.", "The values with spin–orbit coupling rest on a further run, with no atom moved and the spins started along c. All the others leave it out.", "With spin–orbit coupling a gap in r²SCAN is usually too narrow, so it needn't be nearer the real one than the gap without.", "The magnetic orders were compared without spin–orbit coupling, which is strong on Os, and can change which is lowest."], "caution": "Some of these results are doubtful; see the notes after them.", "values": {"magnetic_order": "antiferromagnetic", "kind_of_order_is_decided_in_this_method": true, "net_moment_μB_per_formula_unit": 0.0, "site_moments_μB": {"Mn": [2.42, -2.42], "Os": [0.43, -0.43], "O": [0.09, -0.09, 0.02, -0.02]}, "with_spin_orbit": {"sizes_of_spin_moments_μB": {"Mn": 2.42, "Os": 0.4}}, "without_it_on_the_same_k_points": {"sizes_of_spin_moments_μB": {"Mn": 2.42, "Os": 0.43}}, "list_of_orders": [{"order": "the ground state's order (spins opposed in 1/3 of the Mn–Os pairs at 2.93 Å, 2/3 at 5.85 Å and half of the Mn–Mn pairs at 6.25 Å)", "energy_meV_per_magnetic_atom": -8.9}, {"order": "spins opposed in 1/3 of the Mn–Os pairs at 2.93 Å, all at 5.85 Å and all of the Mn–Mn pairs at 6.25 Å", "energy_meV_per_magnetic_atom": -8.3}, {"order": "spins opposed in 1/3 of the Mn–Os pairs at 2.93 Å, all at 5.85 Å and none of the Mn–Mn pairs at 6.25 Å", "energy_meV_per_magnetic_atom": -8.1}, {"order": "parallel spins", "energy_meV_per_magnetic_atom": 0}, {"order": "Mn opposed to Os (spins opposed in all of the Mn–Os pairs at 2.93 Å, all at 5.85 Å and none of the Mn–Mn pairs at 6.25 Å)", "energy_meV_per_magnetic_atom": 19.8}]}, "structure": {"cell": {"a": 5.076, "c": 6.237}, "sites": [["Rb", "1a", 0, 0, 0], ["Mn", "1d", "1/3", "2/3", 0.5], ["Os", "1f", "2/3", "1/3", 0.5], ["O", "6l", 0.3986, 0.0002, 0.67]], "relaxed_in": "r²SCAN", "starting_structure": "a calculated one from the Alexandria database"}, "ground_state": {"method": "r²SCAN", "program": "dft", "energy_above_hull_meV_per_atom": 64}, "notes_on_the_results": {"notes": ["By their coarse meshes of k-points, the list's energies can be several meV off.", "Spins are opposed in 1/3 of the Mn–Os pairs at 2.93 Å.", "This is the lowest state found from 15 collinear starts. The list's distances and energies, per Mn or Os atom, are from rougher runs with fewer k-points, on the structure relaxed from parallel spins. With the two compared states relaxed and with the full k-points, this state lies 14.4 meV per Mn or Os atom below parallel spins. The list leaves out further states, from −1.3 up. In the list, the state at +19.8 is a metal.", "In its magnetic order, a distortion shifts atoms by up to 0.05 Å, which is averaged out in the structure that is given.", "The ground state's band edges weren't searched for again with spin–orbit coupling, so its gap with that may be too wide.", "Without a U, the gap in r²SCAN of a compound with moments on an open d shell can be several times too narrow."]}}